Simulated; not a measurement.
{"formula": "RbCdSb", "space_group": "P6_3/mmc", "property": "Mössbauer parameters", "of": {"nucleus": "121Sb"}, "method": {"name": "r²SCAN+rVV10", "program": "dft", "known_error": "In our tests its isomer shifts missed 16 measured ones by 0.5 mm/s on average, and its quadrupole couplings missed 83 measured ones of various elements, three of them Sb's, by 10% in the median."}, "notes": ["The parameters are for atoms at rest. Velocities are for the γ ray of 37.13 keV. The coupling is eQVzz, for the ground level's tabulated quadrupole moment Q of −543 mb (Stone, IAEA, INDC(NDS)-0833, 2021).", "The isomer shift is against InSb, from the density at the nucleus by a straight line that is fitted to the measured shifts of 16 sites. In our tests that line put InSb itself at +0.47 mm/s, and not at zero. How well it ranks similar crystals hasn't been tested.", "Spin–orbit coupling is left out, which can move the gradients at and beside Sb. In our tests it moved some heavy elements' by next to nothing, and Bi's in Bi₂Se₃ by over half.", "The remaining notes are on the crystal's structure and ground state.", "The ground state's two gaps alone don't show whether spin–orbit coupling has inverted the bands.", "With spin–orbit coupling a gap in r²SCAN+rVV10 is usually too narrow, unless the bands are inverted, so it needn't be nearer the real one than the gap without."], "caution": "The crystal's structure or ground state is in some doubt; see the notes after the results.", "structure": {"cell": {"a": 4.831, "c": 10.785}, "sites": [["Rb", "2a", 0, 0, 0], ["Cd", "2c", "1/3", "2/3", 0.25], ["Sb", "2d", "1/3", "2/3", 0.75]], "relaxed_in": "r²SCAN+rVV10", "starting_structure": "a calculated one from the Open Quantum Materials Database"}, "values": {"sites": {"Sb": {"isomer_shift_mm_per_s": 0.95, "quadrupole_coupling_mm_per_s": 7.85, "Vzz_1e21_V_per_m2": -17.9, "asymmetry": 0, "Vzz_axis": "along c"}}}, "ground_state": {"method": "r²SCAN+rVV10", "program": "dft", "energy_above_hull_meV_per_atom": 13, "magnetic_order": "none"}, "notes_on_the_results": {"notes": ["By Löwdin's projections, Sb's valence shell holds 1.79 s and 4.62 p electrons, of which the p orbital along the axis of Vzz holds 1.70 electrons, and the two across it 1.46 each on average. These counts move charge from anions to cations, so they compare only between sites with like neighbours, and to about 0.03 electron. In our tests such counts followed large changes of a gradient, but not always those of about 10%. In a few test crystals an s electron was worth about −19 mm/s of shift, and a p electron +1.", "The remaining notes are on the crystal's structure and ground state.", "The crystal lies 13 meV per atom above another structure of this formula, one built by analogy with a form of KCdSb, in space group P4/nmm.", "In r²SCAN+rVV10, a gap as narrow as this crystal's is often half the real one, or less."]}, "run_times": {"this_property": ["r²SCAN+rVV10 single point with electric field gradients (6 atoms, 256 k-points): 13 s on 4 vCPUs (Intel Xeon).", "r²SCAN+rVV10 single point (6 atoms, 256 k-points): 11 s on 4 vCPUs (Intel Xeon).", "Together these used 96 vCPU-seconds."]}}